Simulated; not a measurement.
{"formula": "La2Co7", "space_group": "P6_3/mmc", "property": "Bader charges", "method": {"name": "r²SCAN, with Bader's analysis of the density", "program": "our DFT code", "known_error": "In our tests on over 100 crystals, our DFT code's and VASP's mean charges of an element differed by 0.01 e in the median, and by about 0.3 e at most, in perchlorates, where our DFT code's match a calculation with all the electrons."}, "notes": ["Sites are numbered by element in the order of the structure's list, and are given only where an element's atoms differ by 0.05 e or more.", "A Bader charge is not an oxidation state: in a salt it's usually smaller, and in an alloy it also counts how the atoms share the space.", "Our own script averages the atoms' charges, and gives any maximum of the density on a bond between two like atoms of a non-metal or metalloid to those atoms.", "Electrons between the atoms, as in an electride, count as an atom's unless the density has a maximum there.", "The remaining notes are on the crystal's structure and ground state.", "r²SCAN puts the magnetic metals Cr, Fe and Co too low in energy beside many of their compounds, so one that has been made can seem unstable, most of all where that element is among its competing phases.", "r²SCAN can give a metal moments that are too large, or that the real one lacks, and can choose the wrong order."], "caution": "The crystal's structure or ground state is in some doubt; see the notes after the results.", "values": {"mean_charges_e": {"La": 1.26, "Co": -0.36}, "charges_of_unlike_sites_e": {"La1": 1.12, "La2": 1.4, "Co1": -0.54, "Co2": -0.26, "Co3": -0.29, "Co4": -0.29, "Co5": -0.42}, "mean_basin_volumes_Å3": {"La": 19.8, "Co": 14.1}}, "structure": {"cell": {"a": 5.166, "c": 23.999}, "sites": [["La", "4f", "1/3", "2/3", 0.0246], ["La", "4f", "1/3", "2/3", 0.172], ["Co", "2a", 0, 0, 0], ["Co", "4e", 0, 0, 0.1745], ["Co", "4f", "1/3", "2/3", 0.6647], ["Co", "6h", 0.8311, 0.6622, 0.25], ["Co", "12k", 0.1577, 0.3154, 0.5903]], "relaxed_in": "r²SCAN", "starting_structure": "a calculated one from the Open Quantum Materials Database"}, "ground_state": {"method": "r²SCAN", "program": "our DFT code", "energy_above_hull_meV_per_atom": 97, "magnetic_order": "ferromagnetic"}, "notes_on_the_results": {"notes": ["The remaining notes are on the crystal's structure and ground state.", "Another structure of this formula, one from the Materials Project in space group R-3m, lies 7 meV per atom below the crystal."]}, "run_times": {"this_property": ["Our DFT code, r²SCAN single point with Bader charges (36 atoms, 400 k-points, spin-polarised): 6.1 min on 16 vCPUs (AMD EPYC)."]}}